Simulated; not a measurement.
{"formula": "NiV2O6", "space_group": "Pbcn", "property": "relaxed structure and formation energy", "method": {"name": "r²SCAN+U (U = 2.4 eV on Ni and 1 eV on V)", "program": "dft", "known_error": "On oxides and halides with a U in our tests, it missed measured formation enthalpies by 0.03 eV per atom and volumes by 1% on average. Its competing phases and elements may have used one too. Put on one zero, their energies agreed within 0.13 meV per atom in nine of ten, but about one magnetic run in fifty ended in another state."}, "notes": ["A learned potential took the relaxation's first steps, and DFT finished it. No distortion of lower symmetry was looked for, except any that an order of spins or orbitals brings, so the crystal may be unstable against one.", "The hull is built from a list of measured and predicted phases of these elements, in the same method. Most of those were relaxed by a learned potential and then loosely by DFT, which in a few left the potential's cell as it was.", "The energies of the metals with a U, and of O₂, F₂ and Cl₂, each have a shift that is fitted to measured formation enthalpies.", "A label such as O1 counts that element's sites, in the structure's order.", "The formation energy is relative to Ni's fitted energy, V's fitted energy and O₂'s fitted energy.", "In our tests on oxides of divalent Mn or Ni, the gap in r²SCAN with a U was mostly too narrow, by up to 1.8 eV.", "r²SCAN+U can choose the wrong magnetic order, or give one to a crystal that really has none."], "caution": "Some of these results are doubtful; see the notes after them.", "values": {"formation_energy_eV_per_atom": -2.1, "energy_above_hull_meV_per_atom": 7, "band_gap_eV": 2.14, "gap_is_direct": false, "least_direct_gap_eV": 2.31, "density_g_per_cm3": 4.81, "volume_Å3_per_atom": 9.84, "magnetic_order": "ferromagnetic", "kind_of_order_is_decided_in_this_method": false, "net_moment_μB_per_formula_unit": 2.0, "dimensions_of_bonding": 3, "is_polar": false, "nearest_neighbours_Å": {"V–O": 1.68, "Ni–O": 2.02}, "neighbours": {"Ni": "6 O (2 at 2.02, 2 at 2.03 and 2 at 2.07 Å) [NiO₆ octahedron, angles 79 to 102°]", "V": "6 O (3 at 1.68 to 1.76 and 3 at 2.03 to 2.20 Å) [VO₆ octahedron, uneven bonds, angles 76 to 105°]", "O1": "1 V at 1.68 Å and 2 Ni at 2.02 and 2.07 Å", "O2": "2 V at 1.75 and 2.04 Å and 1 Ni at 2.03 Å", "O3": "3 V (1 at 1.76, 1 at 2.03 and 1 at 2.20 Å)"}, "shortest_distances_of_other_pairs_Å": {"Ni–Ni": 2.99, "V–V": 3.12, "Ni–V": 3.32}, "lowest_mixture_of_other_formulas": [{"formula": "Ni2V2O7", "space_group": "P2_1/c", "share_of_atoms": 0.611, "formation_energy_eV_per_atom": -1.987, "structure_is_from": "the Materials Project"}, {"formula": "V2O5", "space_group": "P4/n", "share_of_atoms": 0.389, "formation_energy_eV_per_atom": -2.296, "structure_is_from": "our own calculations"}], "energy_above_that_mixture_meV_per_atom": 7}, "measured": ["Measured on V2NiO6 (P-1): volume 10.88 Å³/atom (diffraction)."], "structure": {"cell": {"a": 13.381, "b": 5.531, "c": 4.788}, "sites": [["Ni", "4c", 0, 0.1622, 0.25], ["V", "8d", 0.1618, 0.319, 0.7441], ["O", "8d", 0.0829, 0.1254, 0.9004], ["O", "8d", 0.0966, 0.3944, 0.4389], ["O", "8d", 0.2463, 0.367, 0.0913]], "relaxed_in": "r²SCAN+U (U = 2.4 eV on Ni and 1 eV on V)", "before_relaxation": {"source": "a calculated one from the Materials Cloud three-dimensional crystals database, as copied in the data set Massive Atomic Diversity", "space_group": "Pbcn", "cell": {"a": 13.163, "b": 5.447, "c": 4.757}, "sites": [["Ni", "4c", 0, 0.1544, 0.25], ["V", "8d", 0.1611, 0.3232, 0.7417], ["O", "8d", 0.0805, 0.1242, 0.9061], ["O", "8d", 0.0935, 0.389, 0.43], ["O", "8d", 0.2454, 0.3706, 0.0884]]}}, "notes_on_the_results": {"notes": ["Through its 6 O, Ni shares edges with 2 Ni, and corners with 8 V. Through its 6 O, V shares edges with 2 V, and corners with 4 Ni and 4 V (V–O–V 131 to 133°).", "Another structure of this formula, a measured one (COD 2002496) in space group P-1, lies 7 meV per atom below the crystal. That structure has a formation energy of −2.107 eV per atom and 10.9 Å³ per atom, and is listed with 27 atoms in its primitive cell. On its own mesh of k-points, that structure's gap is 2.2 eV in r²SCAN+U (a full calculation may find another magnetic order, and a gap that differs by about 1 eV).", "The V₂O₅ in the mixture lies 11 meV per atom below a measured form, which is in space group Pmmn (COD 2020756).", "The magnetic order is undecided, since the lowest states are too close to rank with confidence.", "Occupations of the d shells' natural orbitals, out of 1 for each spin, with U = 2.4 eV on Ni and 1 eV on V: Ni, majority 0.99 × 3, 0.98 × 2 and minority 0.99 × 3, 0.15, 0.14; V, majority 0.37, 0.36, 0.31, 0.30, 0.27 and minority 0.36, 0.35, 0.30, 0.26, 0.24.", "The band gap runs from the top of the valence bands at a point near k = (0.44, 0, 0.38) in the majority spin to the bottom of the conduction bands at a point near k = (0, 0.3, 0) in the other. The least direct gap within one spin lies at a point near k = (0.17, 0.25, 0). Here k is in the reciprocal axes of the conventional cell."]}, "run_times": {"relaxation_and_ground_state": ["The learned potential PET-OMat, first guess at the structure, which DFT may not use (36 atoms): 11 s on 4 vCPUs (AMD EPYC).", "r²SCAN+U single point, 5 runs (36 atoms, 24 k-points): from 13 s (light settings) to 64 s (spin-polarised) on 4 vCPUs, summing to 3.1 min.", "r²SCAN+U single point, 16 runs (spin-polarised): from 8 s (36 atoms, 32 k-points, light settings) to 2.7 min (72 atoms, 60 k-points) on 16 vCPUs, summing to 9.8 min.", "r²SCAN+U relaxation (36 atoms, 24 k-points, spin-polarised, 6 steps): 26 s on 16 vCPUs (AMD EPYC).", "r²SCAN+U single point with band energies, 3 runs (36 atoms, 120 k-points, spin-polarised): from 40 s (bands at 27 k-points) to 62 s (bands at 80 k-points) on 16 vCPUs (AMD EPYC), summing to 2.4 min.", "Together these used 3.6 vCPU-hours."]}}